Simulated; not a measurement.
{"property": "hyperfine couplings of a paramagnetic defect, as ESR and ENDOR would see them", "host": "wurtzite ZnO", "formula": "ZnO", "defect": "In on a site of Zn next to a vacancy of Zn", "symbol": "In_Zn–v_Zn", "charge": 1, "spin_S": "1", "method": "Every coupling is calculated by DFT, and not measured, in the plane-wave PAW program VASP 6.6.1 (a patched build), with the tensors as in Szász, Hornos, Marsman and Gali (Phys. Rev. B 88, 075202). Each is under its method's name: the screened hybrid HSE06; DD-PBE0, an unscreened hybrid with a share of 1/ε∞ = 0.229 of exact exchange (with ε∞ from r²SCAN in our DFT code); the meta-GGA r²SCAN; or the GGA PBEsol. With less exact exchange a trapped carrier tends to spread further. The cell has 140 sites, on r²SCAN's lattice from our DFT code, with the Γ point alone, a cutoff of 400 eV and the PAW files In_d, O and Zn_GW. The starting structure and the spin came from an earlier search over sites, shapes and spins, in r²SCAN and HSE06 in our DFT code. HSE06 relaxed it at that spin, aiming at forces under 0.05 eV/Å. Each method was then made self-consistent at that one structure and spin, from HSE06's orbitals. To show the one k-point's error, which is probably smaller in the hybrids, PBEsol was also run on a 2×2×2 Monkhorst–Pack mesh. The contact term includes VASP's perturbative term for the core's polarisation at O, which VASP finds with a GGA's potential in every method. It leaves out the frozen core's polarisation at In and Zn. No zero-field splitting is given, since this method can't give one for spins on heavier atoms or on separate anions. The calculation is scalar-relativistic, with no spin–orbit coupling, and so has no g shift and no orbital term. It has no vibrations either. Nuclear spins, moments and abundances are from EasySpin's table, after Stone (IAEA INDC(NDS)-0658 and 0650). For Zn the quadrupole moment is from Stone's later table (INDC(NDS)-0833).", "lab_check": "For nuclei other than transition-metal guests' own, the method passed its check against 73 measured couplings of 45 centres: HSE06's median error in a coupling's size was 7%, with 65 within 30%. DD-PBE0's was 7%, r²SCAN's 10% and PBEsol's 19%. HSE06's median error in 16 measured quadrupole couplings' sizes was 8%, and 58 of 71 centres had the point group of their source's model. Signs weren't checked, and many of the measured values were read from abstracts or from others' tables. Another 8 measured centres have no finished calculation.", "known_error": "In tests in HSE06 on a few centres, the largest coupling of the atom with the most spin changed by up to 7% in a cell twice as large (5 centres, in SiC, AlN, Si₃N₄ and HfO₂), by up to 3% with a higher cutoff and finer grids (9 centres), and by under 1% when relaxed further (10). In the first two of those tests, weaker couplings changed by up to 11% and 6%. All of those were at the Γ point. For five more centres in smaller cells of InGaZnO₄, In₂O₃ and ZnO, three of them at a mean-value point, the higher cutoff and finer grids changed none by over 4%. In narrower gaps the spin reaches further, and the errors are larger: for Se⁺ in Si, in PBEsol, 512 sites on a mesh changed the nearest Si's coupling by about 20%, and a weaker one by over a factor of two. Each PAW file was tested on a few small radicals or free ions, against all-electron X2C in PySCF in the same functional, with the coupling's operator by our own code. Each isotope below has VASP's error in a for the worst test with s-like spin, and for the worst with pure p or d spin, whose a comes from polarisation alone, where there was such a test. Those errors are percentages of the all-electron HSE06 value, and a positive one lies on the side away from zero. With p or d spin, much of r²SCAN's and PBEsol's difference from HSE06 in a is this error in the core's treatment, so b and the atoms' spins compare the functionals more fairly. The field gradients weren't tested in that way. Quadrupole couplings of B, Zn, Ga, Ge and In may be somewhat off. Searching 61 defects again, with three times the random moves, found a lower state at 7 of their 183 stable charges (4%).", "definitions": "Couplings are for H = S·A·I, with the state's whole spin S, and include the sign of the isotope's magnetic moment. The isotropic part a is the contact term. The axial part b is half of the dipolar principal value of largest size, so an axial tensor has a + 2b along its axis and a − b across it. At g = 2, 28.0 MHz splits a line by 1 mT. Vzz is the electric field gradient's principal value of largest size, and η is |Vxx − Vyy|/|Vzz|. In the methods other than HSE06, b and Vzz are from the principal values whose axes lie nearest to HSE06's. An atom's spin is the net spin, in electrons, of all the space that is nearer to it than to any other atom, so a vacancy's is shared among its neighbours. The parts by angular momentum are those within its PAW sphere, which misses much of a diffuse orbital and can take in some of a neighbour's. Places are in Å from the defect's middle. They and the axes are in the Cartesian frame of the primitive cell below. A small v is a vacancy.", "structure_in_HSE06": {"in_words": "One In lies on a 4-fold site of Zn, with 4 O at 1.99 to 2.14 Å. A 4-fold site of Zn is empty, 2.96 Å from the In.", "atoms_as_element_x_y_z_spin": ["In 0.00 -0.89 1.18 0.00", "O 0.00 1.08 0.85 0.02", "O 0.00 -1.08 -1.71 0.02", "O 1.70 -1.95 0.76 0.00", "O -1.70 -1.95 0.76 0.00", "O 0.00 -0.98 3.32 0.00", "O 1.84 1.96 -1.89 0.87", "O -1.84 1.96 -1.89 0.87"]}, "spin_on_all_atoms_by_element": {"HSE06": {"In": 0.0, "O": 1.96, "Zn": 0.04}, "DD-PBE0": {"In": 0.0, "O": 1.96, "Zn": 0.04}, "r²SCAN": {"In": 0.0, "O": 1.83, "Zn": 0.17}, "PBEsol": {"In": 0.0, "O": 1.72, "Zn": 0.28}, "PBEsol on the mesh": {"In": 0.0, "O": 1.74, "Zn": 0.27}}, "isotopes": {"¹¹⁵In": {"I": "9/2", "γ/2π_MHz/T": 9.386, "Q_barn": 0.77, "natural_abundance_percent": 95.71, "tests_on_radicals": {"with s-like spin": {"all_electron_a_in_HSE06_MHz": 3007, "VASP's_error_percent": {"HSE06": -3, "r²SCAN": 0, "PBEsol": 1}}, "with pure p spin": {"all_electron_a_in_HSE06_MHz": -489, "VASP's_error_percent": {"HSE06": -3, "r²SCAN": 2, "PBEsol": -2}}, "VASP's_error_in_b_in_HSE06_percent": 0}}, "¹⁷O": {"I": "5/2", "γ/2π_MHz/T": -5.774, "Q_barn": -0.0256, "natural_abundance_percent": 0.038, "tests_on_radicals": {"with s-like spin": {"all_electron_a_in_HSE06_MHz": -275, "VASP's_error_percent": {"HSE06": 3, "r²SCAN": 15, "PBEsol": 6}}, "with pure p spin": {"all_electron_a_in_HSE06_MHz": -58.8, "VASP's_error_percent": {"HSE06": 5, "r²SCAN": 69, "PBEsol": 19}}, "VASP's_error_in_b_in_HSE06_percent": 2}}, "⁶⁷Zn": {"I": "5/2", "γ/2π_MHz/T": 2.669, "Q_barn": 0.122, "natural_abundance_percent": 4.1, "tests_on_radicals": {"with s-like spin": {"all_electron_a_in_HSE06_MHz": 577, "VASP's_error_percent": {"HSE06": -2, "r²SCAN": -1, "PBEsol": 0}}, "VASP's_error_in_b_in_HSE06_percent": 3}}}, "about_the_shells": "No symmetry was imposed on the runs. The approximate point group has those of the crystal's operations that keep the nearby atoms within 0.07 Å (0.2 Å in a flexible network, if its bonds match), and the main spins and their couplings within 15%, in HSE06 or on a mesh if one was run. Spins and tensors are averaged over it, since the supercell and its k-point often have less symmetry than the defect. Where they split like nuclei by more than that, the group found is too low. A shell is the nuclei of one element that lie about as far from the defect's middle and whose principal values match within about 5% of the largest, by symmetry or by chance. Its values are their mean, and its place, neighbours and axis are those of one of them. Only the defect's own atoms, those with the most spin and the most strongly coupled are given, and none that lies nearly as close to the defect's image in the next cell. The values are for one frozen structure, whose spin can be gathered on fewer atoms than ESR finds. A real centre that hops or tunnels between like distortions shows their average, and one on another of the host's sites may differ.", "approximate_point_group": "Cs", "shells": [{"nucleus": "¹¹⁵In", "count": 1, "role": "the defect's own", "place_Å": "0.00 -0.89 1.18", "from_the_nearest_atom_with_the_most_spin_Å": 4.57, "neighbours": "4 O at 1.99 to 2.14 Å", "spin_on_each_atom": {"HSE06": -0.001, "DD-PBE0": -0.001, "r²SCAN": -0.001, "PBEsol": 0.0, "PBEsol on the mesh": -0.001}, "isotropic_a_MHz": {"HSE06": -5.61, "DD-PBE0": -5.9, "r²SCAN": -12.4, "PBEsol": -9.81, "PBEsol on the mesh": -10.1}, "axial_b_MHz": {"HSE06": 0.13, "DD-PBE0": 0.13, "r²SCAN": 0.29, "PBEsol": 0.39, "PBEsol on the mesh": 0.32}, "principal_values_in_HSE06_MHz": [-5.77, -5.7, -5.35], "axis_of_b_in_HSE06": "0.00 0.90 -0.43", "quadrupole_coupling_eQVzz/h_MHz": {"HSE06": 229, "DD-PBE0": 228, "r²SCAN": 217, "PBEsol": 213, "PBEsol on the mesh": 213}, "η_in_HSE06": 0.93}, {"nucleus": "¹⁷O", "count": 2, "role": "the one with the most spin in HSE06", "place_Å": "-1.84 1.96 -1.89", "neighbours": "3 Zn at 2.00 to 2.02 Å", "spin_on_each_atom": {"HSE06": 0.869, "DD-PBE0": 0.855, "r²SCAN": 0.584, "PBEsol": 0.424, "PBEsol on the mesh": 0.457}, "spin_in_its_sphere_in_HSE06": {"s": 0.013, "p": 0.689}, "isotropic_a_MHz": {"HSE06": -27.2, "DD-PBE0": -26.0, "r²SCAN": -35.7, "PBEsol": -8.62, "PBEsol on the mesh": -9.29}, "core's_part_of_a_in_HSE06_MHz": 54.7, "axial_b_MHz": {"HSE06": -63.4, "DD-PBE0": -62.6, "r²SCAN": -42.5, "PBEsol": -28.2, "PBEsol on the mesh": -31.0}, "principal_values_in_HSE06_MHz": [-154, 36.3, 36.1], "axis_of_b_in_HSE06": "0.80 -0.49 0.34", "quadrupole_coupling_eQVzz/h_MHz": {"HSE06": -13.4, "DD-PBE0": -13.2, "r²SCAN": -7.04, "PBEsol": -2.89, "PBEsol on the mesh": -3.61}, "η_in_HSE06": 0.01}, {"nucleus": "⁶⁷Zn", "count": 2, "place_Å": "1.61 3.80 -1.13", "from_the_nearest_atom_with_the_most_spin_Å": 2.0, "neighbours": "4 O at 1.94 to 2.00 Å", "spin_on_each_atom": {"HSE06": 0.006, "DD-PBE0": 0.007, "r²SCAN": 0.014, "PBEsol": 0.018, "PBEsol on the mesh": 0.018}, "spin_in_its_sphere_in_HSE06": {"s": -0.005, "p": -0.006, "d": 0.017}, "isotropic_a_MHz": {"HSE06": -9.79, "DD-PBE0": -9.86, "r²SCAN": -10.7, "PBEsol": -7.95, "PBEsol on the mesh": -8.09}, "axial_b_MHz": {"HSE06": -0.95, "DD-PBE0": -1.0, "r²SCAN": -1.24, "PBEsol": -1.14, "PBEsol on the mesh": -1.16}, "principal_values_in_HSE06_MHz": [-11.7, -9.12, -8.57], "axis_of_b_in_HSE06": "0.49 -0.29 0.82", "quadrupole_coupling_eQVzz/h_MHz": {"HSE06": 14.0, "DD-PBE0": 14.0, "r²SCAN": 11.2, "PBEsol": 9.65, "PBEsol on the mesh": 9.92}, "η_in_HSE06": 0.29}, {"nucleus": "⁶⁷Zn", "count": 2, "place_Å": "3.31 0.82 -1.14", "from_the_nearest_atom_with_the_most_spin_Å": 2.0, "neighbours": "4 O at 1.94 to 2.00 Å", "spin_on_each_atom": {"HSE06": 0.005, "DD-PBE0": 0.006, "r²SCAN": 0.012, "PBEsol": 0.016, "PBEsol on the mesh": 0.016}, "spin_in_its_sphere_in_HSE06": {"s": -0.005, "p": -0.007, "d": 0.016}, "isotropic_a_MHz": {"HSE06": -9.34, "DD-PBE0": -9.38, "r²SCAN": -10.1, "PBEsol": -7.91, "PBEsol on the mesh": -7.84}, "axial_b_MHz": {"HSE06": -0.87, "DD-PBE0": -0.91, "r²SCAN": -1.03, "PBEsol": -0.97, "PBEsol on the mesh": -0.95}, "principal_values_in_HSE06_MHz": [-11.1, -8.83, -8.11], "axis_of_b_in_HSE06": "0.02 0.53 0.85", "quadrupole_coupling_eQVzz/h_MHz": {"HSE06": 13.7, "DD-PBE0": 13.7, "r²SCAN": 10.9, "PBEsol": 9.4, "PBEsol on the mesh": 9.52}, "η_in_HSE06": 0.37}, {"nucleus": "⁶⁷Zn", "count": 2, "place_Å": "-1.61 1.81 -3.89", "from_the_nearest_atom_with_the_most_spin_Å": 2.02, "neighbours": "4 O at 1.93 to 2.02 Å", "spin_on_each_atom": {"HSE06": 0.008, "DD-PBE0": 0.009, "r²SCAN": 0.016, "PBEsol": 0.019, "PBEsol on the mesh": 0.021}, "spin_in_its_sphere_in_HSE06": {"s": -0.004, "p": -0.006, "d": 0.018}, "isotropic_a_MHz": {"HSE06": -8.9, "DD-PBE0": -8.99, "r²SCAN": -9.96, "PBEsol": -7.37, "PBEsol on the mesh": -7.79}, "axial_b_MHz": {"HSE06": 1.08, "DD-PBE0": 1.13, "r²SCAN": 1.28, "PBEsol": 1.05, "PBEsol on the mesh": 1.22}, "principal_values_in_HSE06_MHz": [-10.2, -9.8, -6.74], "axis_of_b_in_HSE06": "-0.61 0.35 0.71", "quadrupole_coupling_eQVzz/h_MHz": {"HSE06": 14.6, "DD-PBE0": 14.4, "r²SCAN": 9.45, "PBEsol": 7.09, "PBEsol on the mesh": 7.66}, "η_in_HSE06": 0.04}, {"nucleus": "¹⁷O", "count": 2, "place_Å": "3.24 4.62 -1.81", "from_the_nearest_atom_with_the_most_spin_Å": 3.01, "neighbours": "4 Zn at 1.95 to 1.98 Å", "spin_on_each_atom": {"HSE06": 0.033, "DD-PBE0": 0.035, "r²SCAN": 0.049, "PBEsol": 0.048, "PBEsol on the mesh": 0.049}, "spin_in_its_sphere_in_HSE06": {"s": 0.001, "p": 0.031}, "isotropic_a_MHz": {"HSE06": -2.22, "DD-PBE0": -2.08, "r²SCAN": -3.0, "PBEsol": -0.95, "PBEsol on the mesh": -1.19}, "core's_part_of_a_in_HSE06_MHz": 2.56, "axial_b_MHz": {"HSE06": -3.08, "DD-PBE0": -3.24, "r²SCAN": -4.27, "PBEsol": -3.72, "PBEsol on the mesh": -3.81}, "principal_values_in_HSE06_MHz": [-8.38, 0.88, 0.84], "axis_of_b_in_HSE06": "0.61 0.79 -0.06", "quadrupole_coupling_eQVzz/h_MHz": {"HSE06": -0.59, "DD-PBE0": -0.63, "r²SCAN": -0.69, "PBEsol": -0.51, "PBEsol on the mesh": -0.59}, "η_in_HSE06": 0.66}, {"nucleus": "¹⁷O", "count": 2, "place_Å": "-4.86 1.82 -1.81", "from_the_nearest_atom_with_the_most_spin_Å": 3.02, "neighbours": "4 Zn at 1.96 to 1.98 Å", "spin_on_each_atom": {"HSE06": 0.029, "DD-PBE0": 0.031, "r²SCAN": 0.041, "PBEsol": 0.042, "PBEsol on the mesh": 0.041}, "spin_in_its_sphere_in_HSE06": {"s": 0.001, "p": 0.027}, "isotropic_a_MHz": {"HSE06": -1.9, "DD-PBE0": -1.77, "r²SCAN": -2.14, "PBEsol": -0.4, "PBEsol on the mesh": -0.85}, "core's_part_of_a_in_HSE06_MHz": 2.28, "axial_b_MHz": {"HSE06": -2.76, "DD-PBE0": -2.89, "r²SCAN": -3.47, "PBEsol": -3.03, "PBEsol on the mesh": -3.13}, "principal_values_in_HSE06_MHz": [-7.42, 0.88, 0.84], "axis_of_b_in_HSE06": "0.99 -0.15 0.06", "quadrupole_coupling_eQVzz/h_MHz": {"HSE06": -0.56, "DD-PBE0": -0.59, "r²SCAN": -0.67, "PBEsol": -0.54, "PBEsol on the mesh": -0.56}, "η_in_HSE06": 0.31}, {"nucleus": "¹⁷O", "count": 1, "place_Å": "0.00 -1.08 -1.71", "from_the_nearest_atom_with_the_most_spin_Å": 3.56, "neighbours": "3 Zn at 1.91 to 1.94 Å", "spin_on_each_atom": {"HSE06": 0.022, "DD-PBE0": 0.025, "r²SCAN": 0.08, "PBEsol": 0.084, "PBEsol on the mesh": 0.094}, "spin_in_its_sphere_in_HSE06": {"s": 0.001, "p": 0.021}, "isotropic_a_MHz": {"HSE06": -2.16, "DD-PBE0": -2.21, "r²SCAN": -5.8, "PBEsol": -2.52, "PBEsol on the mesh": -2.88}, "core's_part_of_a_in_HSE06_MHz": 1.7, "axial_b_MHz": {"HSE06": -1.83, "DD-PBE0": -2.06, "r²SCAN": -5.89, "PBEsol": -5.72, "PBEsol on the mesh": -6.52}, "principal_values_in_HSE06_MHz": [-5.82, -0.6, -0.06], "axis_of_b_in_HSE06": "0.00 1.00 0.02", "quadrupole_coupling_eQVzz/h_MHz": {"HSE06": 3.25, "DD-PBE0": 3.2, "r²SCAN": 2.22, "PBEsol": 2.34, "PBEsol on the mesh": 2.18}, "η_in_HSE06": 0.03}], "agreement_between_methods": {"about": "Each is against HSE06. The overlap is 1 − Σ|s − s′|/Σ(|s| + |s′|) over all atoms, and is 1 where their spins are the same. The counts and the mean are over the shells above that have a principal value of 5 MHz or more in HSE06, and the mean is of the changes' sizes, in the principal value whose axis lies nearest to that of HSE06's largest. DD-PBE0 has nearly HSE06's share of exact exchange in this host, so their agreement is little test.", "DD-PBE0": {"overlap_of_the_atoms'_spins": 0.99, "shells_with_the_same_sign_of_a": "8 of 8", "same_strongest_shell": true, "mean_change_in_the_largest_principal_value_percent": 3}, "r²SCAN": {"overlap_of_the_atoms'_spins": 0.72, "shells_with_the_same_sign_of_a": "8 of 8", "same_strongest_shell": true, "mean_change_in_the_largest_principal_value_percent": 54}, "PBEsol": {"overlap_of_the_atoms'_spins": 0.56, "shells_with_the_same_sign_of_a": "8 of 8", "same_strongest_shell": true, "mean_change_in_the_largest_principal_value_percent": 42}}, "host_crystal": {"space_group": "P6_3mc", "primitive_cell_Å": ["3.2354 0.0000 0.0000", "-1.6177 2.8020 0.0000", "0.0000 0.0000 5.2115"], "supercell_matrix": [[2, 4, -1], [1, -3, -1], [-4, -3, -1]], "nearest_image_Å": 12.4}, "run_times": ["a rough start in PBEsol or PBEsol+U, an HSE06 relaxation, and the couplings in HSE06 and then in the three other methods, and in PBEsol on a mesh, in VASP (139 atoms): 4,240 s on 32 vCPUs (AMD EPYC)."]}